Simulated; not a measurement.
{"formula": "La2Sc2O5", "space_group": "Imma", "property": "Bader charges", "method": {"name": "r²SCAN, with Bader's analysis of the density", "program": "our DFT code", "known_error": "In our tests on over 100 crystals, our DFT code's and VASP's mean charges of an element differed by 0.01 e in the median, and by about 0.3 e at most, in perchlorates, where our DFT code's match a calculation with all the electrons."}, "notes": ["Sites are numbered by element in the order of the structure's list, and are given only where an element's atoms differ by 0.05 e or more.", "A Bader charge is not an oxidation state: in a salt it's usually smaller, and in an alloy it also counts how the atoms share the space.", "Our own script averages the atoms' charges, and gives any maximum of the density on a bond between two like atoms of a non-metal or metalloid to those atoms.", "Electrons between the atoms, as in an electride, count as an atom's unless the density has a maximum there."], "caution": "The crystal's structure or ground state is in some doubt; see the notes after the results.", "values": {"mean_charges_e": {"La": 1.87, "Sc": 1.66, "O": -1.41}, "charges_of_unlike_sites_e": {"Sc1": 2.07, "Sc2": 1.26}, "mean_basin_volumes_Å3": {"La": 20.4, "Sc": 11.4, "O": 13.5}}, "structure": {"cell": {"a": 5.679, "b": 16.075, "c": 5.738}, "sites": [["La", "8h", 0, 0.1278, 0.4915], ["Sc", "4a", 0, 0, 0], ["Sc", "4e", 0, 0.25, 0.9809], ["O", "4c", 0.25, 0.25, 0.25], ["O", "8g", 0.25, 0.0313, 0.25], ["O", "8h", 0, 0.1257, 0.9067]], "relaxed_in": "r²SCAN", "starting_structure": "a calculated one from the Alexandria database"}, "ground_state": {"method": "r²SCAN", "program": "our DFT code", "energy_above_hull_meV_per_atom": 88, "magnetic_order": "none"}, "notes_on_the_results": {"notes": ["The remaining notes are on the crystal's structure and ground state.", "The ground state's bands, in r²SCAN, touch or overlap only slightly, and that functional can close a real gap."]}, "run_times": {"this_property": ["Our DFT code, r²SCAN single point with Bader charges (18 atoms, 432 k-points): 15 s on 16 vCPUs (AMD EPYC)."]}}